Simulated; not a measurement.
{"formula": "Ag2BeSnTe4", "space_group": "I-42m", "property": "optical response and colour of a metal", "method": {"name": "r²SCAN+rVV10", "program": "dft", "known_error": "In our tests on 21 metals, its reflectance near 633 nm missed the measured one by 4 percentage points in the median, but by 19 to 28 in copper, TiN and AuAl₂, and in an earlier test by 38 in VN."}, "notes": ["The spectrum is that of independent particles, without local fields or spin–orbit coupling. The free electrons' damping isn't calculated, but taken as 0.1 eV. The transitions between bands are smeared by 0.1 eV, and their lifetimes, which would smooth peaks and dips, are left out.", "A reflectance is a flat surface's at normal incidence, and the colour is that of its mirror reflection in daylight. They and ε are means over polarisations. The film is free-standing and has that mean ε, and the sunlight is AM1.5G. The sphere is far smaller than the wavelength, and a value for a range is a mean over photon energy.", "r²SCAN+rVV10 puts the filled d bands of Ag too high, so any transitions from them begin too low, in a true metal by some tenths of an eV.", "The remaining notes are on the crystal's structure and ground state.", "r²SCAN+rVV10 puts Cu's and Ag's filled d levels too high, so such a compound's gap is typically 0.6 to 1.1 eV too narrow, and can close."], "caution": "Some of these results are doubtful; see the notes after them.", "values": {"unscreened_plasma_energy_of_free_electrons_eV": null, "polarisation_of_plasmon_and_onset": "none, as they are those of the mean ε", "lowest_plasmon_eV": null, "interband_onset_eV": null, "reflectance_percent": {"450 nm": 32, "550 nm": 30, "633 nm": 28, "650 nm": 28}, "permittivity_at_633_nm": {"ε1": 9.5, "ε2": 3.1}, "interband_ε2": {"0.5 eV": 4.7, "0.75 eV": 5.9, "1 eV": 3.2, "1.25 eV": 2.8, "1.5 eV": 3.5, "2 eV": 3.1, "3 eV": 7.5, "5 eV": 10}, "colour_CIELAB": {"L*": 61, "a*": 0, "b*": -3, "C*": 3}, "sunlight_absorbed_by_an_opaque_piece_percent": 71, "daylight_through_a_10_nm_film_percent": 58, "width_of_hyperbolic_range_eV": 0.0, "absorption_of_a_small_sphere_in_water_um2_per_um3": {"400 to 700 nm": 5.8, "700 to 1350 nm": 2.6}, "mean_interband_ε2_from_800_to_2500_nm": 3.9}, "structure": {"cell": {"a": 6.048, "c": 13.03}, "sites": [["Ag", "4d", 0, 0.5, 0.25], ["Be", "2a", 0, 0, 0], ["Sn", "2b", 0, 0, 0.5], ["Te", "8i", 0.2259, 0.2259, 0.1181]], "relaxed_in": "r²SCAN+rVV10", "starting_structure": "a calculated one, made by putting other elements into a structure from the Materials Project or the Crystallography Open Database and relaxing it with the learned potential PET-OMat"}, "ground_state": {"method": "r²SCAN+rVV10", "program": "dft", "energy_above_hull_meV_per_atom": 59, "magnetic_order": "none"}, "notes_on_the_results": {"notes": ["In this method it is a semimetal, whose few free carriers depend on how the Fermi level is smeared. Their plasma energy comes out about 0.6 eV (0.6 across c and 0.5 along c), which is too rough to count as a value, and the plasmon gets none either.", "Up to 8 eV, the mean ε₂ of the transitions between bands has a local peak of 14 at 4.4 eV. It is already over 1 at 0.3 eV, the lowest energy that is looked at, so no onset is given.", "Between 0.5 and 5 eV, a small sphere of it in water absorbs with its most prominent peak at 0.84 eV, where its cross-section for each volume is 3.1 μm² per μm³ and ε is 6.1 + 5.5i for the polarisation that absorbs most. By 5 eV that cross-section has risen further, to 40. The sphere's plasmon needs ε₁ near −3.5 and a small ε₂.", "From 5.02 eV to 5.33 eV, ε₁ is negative for one polarisation and positive for another, and that is the widest of several such stretches. But to count as hyperbolic it has to be larger in size than ε₂ in both, and no such range is 0.05 eV wide. Within that stretch it comes nearest at 5.24 eV, where ε is 1.1 + 11i across c and −0.75 + 9.7i along c."]}, "run_times": {"this_property": ["r²SCAN+rVV10 single point with independent-particle optics (8 atoms, 245 k-points, 65 empty bands): 28 min on 4 vCPUs (Intel Xeon)."]}}